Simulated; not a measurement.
{"formula": "Y2Zr3Ir2", "space_group": "C2/m", "property": "optical response and colour of a metal", "method": {"name": "r²SCAN", "program": "dft", "known_error": "In our tests on 21 metals, its reflectance near 633 nm missed the measured one by 4 percentage points in the median, but by 19 to 28 in copper, TiN and AuAl₂, and in an earlier test by 38 in VN."}, "notes": ["The spectrum is that of independent particles, without local fields or spin–orbit coupling. The free electrons' damping isn't calculated, but taken as 0.1 eV. The transitions between bands are smeared by 0.1 eV, and their lifetimes, which would smooth peaks and dips, are left out.", "A reflectance is a flat surface's at normal incidence, and the colour is that of its mirror reflection in daylight. They and ε are means over polarisations. The film is free-standing and has that mean ε, and the sunlight is AM1.5G. The sphere is far smaller than the wavelength, and a value for a range is a mean over photon energy.", "The lowest plasmon is taken as the first energy at which ε₁ rises through zero with an ε₂ under 2, or under 5 if that zero is sharp. The strongest peak of energy loss can lie far higher. Over 8 eV ε₁ often grazes zero, so the plasmon can be many eV wide, and another zero could have counted. Its energy hasn't been tested against measurement."], "structure": {"cell": {"a": 11.742, "b": 3.71, "c": 8.268, "beta": 116.37}, "sites": [["Y", "4i", 0.3521, 0, 0.1996], ["Zr", "2a", 0, 0, 0], ["Zr", "4i", 0.1218, 0, 0.4406], ["Ir", "4i", 0.3405, 0, 0.7631]], "relaxed_in": "r²SCAN", "starting_structure": "a calculated one from the Alexandria database"}, "values": {"unscreened_plasma_energy_of_free_electrons_eV": 3.11, "least_unscreened_plasma_energy_over_polarisations_eV": 2.44, "polarisation_of_plasmon_and_onset": "in the direction in which the crystal conducts best", "lowest_plasmon_eV": 13.74, "interband_onset_eV": null, "reflectance_percent": {"450 nm": 47, "550 nm": 52, "633 nm": 53, "650 nm": 53}, "permittivity_at_633_nm": {"ε1": -0.03, "ε2": 19}, "interband_ε2": {"0.5 eV": 78, "0.75 eV": 49, "1 eV": 38, "1.25 eV": 31, "1.5 eV": 24, "2 eV": 19, "3 eV": 13, "5 eV": 9.3}, "plasmonic_quality_−ε1/ε2_at_633_nm": 0.0, "colour_CIELAB": {"L*": 77, "a*": 1, "b*": 5, "C*": 5}, "sunlight_absorbed_by_an_opaque_piece_percent": 42, "daylight_through_a_10_nm_film_percent": 26, "width_of_hyperbolic_range_eV": 0.0, "absorption_of_a_small_sphere_in_water_um2_per_um3": {"400 to 700 nm": 16, "700 to 1350 nm": 5.4}, "mean_interband_ε2_from_800_to_2500_nm": 41}, "ground_state": {"method": "r²SCAN", "program": "dft", "energy_above_hull_meV_per_atom": 85, "magnetic_order": "none"}, "notes_on_the_results": {"notes": ["The free electrons' plasma energy is 3.11 eV (3.5 along b, 3.3 at 42° from c and 2.4 at 16° from a). The plasmon is given for light polarised in the direction in which the crystal conducts best. That polarisation's ε₁ first rises through zero at 3.52 eV, but with an ε₂ of 11 that is too damped to count as a plasmon. The lowest zero that is sharp, or has little loss, is the plasmon at 13.74 eV.", "For light polarised in the direction in which the crystal conducts best, the ε₂ of the transitions between bands is already over 1 at 0.3 eV, the lowest energy that is looked at, so no onset is given. A clear window, in which it stays under 1 just above the plasmon, is looked for only where the plasmon lies under 5 eV.", "At 633 nm, by axis, ε is −2.8 + 18i nearly perpendicular to the bc plane, −0.73 + 19i along b and 3.4 + 21i at 7° from c.", "The absorption of a small sphere of it in water has no strong, clear peak between 0.5 and 5 eV, but rises to 58 μm² per μm³ by 5 eV. The sphere's plasmon needs ε₁ near −3.5 and a small ε₂.", "From 1.06 eV to 4.02 eV, ε₁ is negative for one polarisation and positive for another, and that is the widest of several such stretches. But to count as hyperbolic it has to be larger in size than ε₂ in both, and no such range is 0.05 eV wide. Within that stretch it comes nearest at 3.48 eV, where ε is −3.1 + 14i at 49° from a and 3.3 + 12i at 23° from c."]}, "run_times": {"this_property": ["r²SCAN single point with independent-particle optics (7 atoms, 432 k-points, 129 bands, k·p interpolation between the k-points): 2.6 min on 4 vCPUs (AMD EPYC)."]}}